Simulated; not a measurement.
{"formula": "NaCa2OsO6", "space_group": "P2_1/c", "property": "band gap", "method": {"name": "HSE06, without phonons or spin–orbit coupling", "program": "dft", "known_error": "In our one test on a magnet of a 4d or 5d metal HSE06's gap was about 2 eV wider than the measured one, and in 44 magnetic insulators of 3d metals it missed by 0.7 eV on average."}, "notes": ["The least direct gap is taken within one spin.", "HSE06 with spin–orbit coupling isn't set up here for magnets.", "Spin–orbit coupling, which is left out, may change this gap.", "An atomic sphere holds only a third to three quarters of a 4d or 5d ion's spin.", "Coordinates of k are in the reciprocal axes of the conventional cell.", "The remaining notes are on the crystal's structure and ground state.", "Without a U, r²SCAN can turn an insulating oxide or halide with moments into a metal.", "The magnetic orders were compared without spin–orbit coupling, which is strong on Os, and can change which is lowest.", "r²SCAN can give a metal moments that are too large, or that the real one lacks, and can choose the wrong order."], "caution": "Some of these results are doubtful; see the notes after them.", "structure": {"cell": {"a": 5.445, "b": 5.789, "c": 9.437, "beta": 123.55}, "sites": [["Na", "2a", 0, 0, 0], ["Ca", "4e", 0.2196, 0.0708, 0.7396], ["Os", "2d", 0.5, 0, 0.5], ["O", "4e", 0.1639, 0.1708, 0.4507], ["O", "4e", 0.2772, 0.7309, 0.4306], ["O", "4e", 0.3925, 0.052, 0.2741]], "relaxed_in": "r²SCAN", "starting_structure": "a calculated one from the Alexandria database"}, "values": {"band_gap_eV": 1.2, "gap_type": "indirect, but nearly direct", "valence_top_at": "zone-boundary point k = (0.5, 0, 0)", "conduction_bottom_at": "Γ", "least_direct_gap_eV": 1.22, "least_direct_gap_at": "zone-boundary point k = (0.5, 0, 0)", "band_gap_with_spin_orbit_eV": null, "sizes_of_the_largest_moments_within_atomic_spheres_μB": {"Os": 0.43}}, "ground_state": {"method": "r²SCAN", "program": "dft", "energy_above_hull_meV_per_atom": 0, "band_gap_eV": 0.0, "band_gap_with_spin_orbit_eV": 0.0, "magnetic_order": "ferromagnetic", "kind_of_order_is_decided_in_this_method": false}, "notes_on_the_results": {"notes": ["Both edges belong to the majority spin.", "HSE06 can hold up moments and open a false gap in a compound of a 4d or 5d metal that is really a metal, as many ruthenates and molybdates are.", "The structure was relaxed as a metal's, since r²SCAN leaves it no gap.", "The remaining notes are on the crystal's structure and ground state.", "The magnetic order is undecided, since the lowest states are too close to rank with confidence."]}, "run_times": {"this_property": ["HSE06 single point with band energies (20 atoms, 60 k-points, bands at 11 k-points, spin-polarised): 2.2 min on 16 vCPUs (AMD EPYC).", "HSE06 single point with band energies (20 atoms, 60 k-points, bands at 5 k-points, spin-polarised): 67 s on 16 vCPUs (AMD EPYC).", "Together these used 53 vCPU-minutes."]}}